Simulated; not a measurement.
{"formula": "Ca4Co3C5", "space_group": "P-1", "property": "magnetic ground state among collinear orders", "method": {"name": "r²SCAN", "program": "dft", "known_error": "On insulators without a U in our tests, it told rightly whether a magnet has a net moment or is an antiferromagnet in 124 of 135, missed measured ordered moments by 0.4 μB on average, and gave an order to 9 of 22 that really have none. Its competing phases and elements may have used one too. Put on one zero, their energies agreed within 0.13 meV per atom in nine of ten, but about one magnetic run in fifty ended in another state."}, "notes": ["The moments are spins alone, and a site's is that within a sphere whose radius is about 0.4 of its atom's shortest bond.", "A label such as Co1 counts that element's sites, in the structure's order.", "r²SCAN puts the magnetic metals Cr, Fe and Co too low in energy beside many of their compounds, so one that has been made can seem unstable, most of all where that element is among its competing phases.", "In an intermetallic compound, boride, carbide or silicide of a transition metal, the gap in r²SCAN can be too wide as well as too narrow."], "caution": "Some of these results are doubtful; see the notes after them.", "structure": {"cell": {"a": 3.724, "b": 5.867, "c": 9.431, "alpha": 97.84, "beta": 99.41, "gamma": 108.14}, "sites": [["Ca", "2i", 0.3122, 0.1978, 0.4026], ["Ca", "2i", 0.442, 0.6788, 0.165], ["Co", "1a", 0, 0, 0], ["Co", "2i", 0.2533, 0.7559, 0.8389], ["C", "1d", 0.5, 0, 0], ["C", "2i", 0.0664, 0.7339, 0.3878], ["C", "2i", 0.0773, 0.4856, 0.6916]], "relaxed_in": "r²SCAN", "starting_structure": "a calculated one, made by putting other elements into a structure from the Materials Project or the Crystallography Open Database and relaxing it with the learned potential PET-OMat"}, "values": {"magnetic_order": "antiferromagnetic", "kind_of_order_is_decided_in_this_method": true, "net_moment_μB_per_formula_unit": 0.0, "site_moments_μB": {"Co1": [1.48, -1.48], "Co2": [1.05, -1.05]}, "list_of_orders": [{"order": "spins opposed in none of the Co1–Co2 pairs at 2.58 Å, all at 4.73 Å and all of the Co2–Co2 pairs at 6.44 Å", "energy_meV_per_magnetic_atom": -14.8}, {"order": "the ground state's order (spins opposed in half of the Co1–Co2 pairs at 2.58 Å, all at 4.73 Å and all of the Co2–Co2 pairs at 6.44 Å)", "energy_meV_per_magnetic_atom": -12.5}, {"order": "spins opposed in none of the Co1–Co2 pairs at 2.58 Å, all at 4.73 Å and none of the Co2–Co2 pairs at 6.44 Å", "energy_meV_per_magnetic_atom": -10.2}, {"order": "parallel spins", "energy_meV_per_magnetic_atom": 0}, {"order": "spins opposed in all of the Co1–Co2 pairs at 2.58 Å, all at 4.73 Å and all of the Co2–Co2 pairs at 6.44 Å (0.5 to 1.5 μB on Co)", "energy_meV_per_magnetic_atom": 48}]}, "ground_state": {"method": "r²SCAN", "program": "dft", "energy_above_hull_meV_per_atom": 60}, "notes_on_the_results": {"notes": ["By their coarse meshes of k-points, the list's energies can be several meV off.", "The crystal's relaxation began in space group C2/m with 12 atoms in the primitive cell, and didn't keep that symmetry.", "Spins are parallel out to 2.44 Å, and opposed in all of the Co1–Co2 pairs at 2.76 Å and in all of the Co2–Co2 pairs at 3.65 Å. The spins form alternating (110) layers, 2.6 Å apart.", "This is the lowest state found from 15 collinear starts. The list's distances and energies, per Co, are from rougher runs with fewer k-points, on the structure to which parallel spins first relaxed. With the two compared states relaxed and with the full k-points, this state lies 70 meV per Co below parallel spins. The order that is lowest in the list has no final run to set against this one, so the pattern of the opposed spins is in doubt. The list leaves out further states, from −8.9 up. In the list, the states at −14.8, −10.2, 0 and +48 are metals.", "This order ends lower than in the list, after a relaxation that strains the crystal by up to 2.3% and shifts atoms by up to 0.17 Å.", "Parallel spins gain 11.1 meV per Co by a distortion that changes the crystal's symmetry, to which an opposed order led, and the comparison allows for that."]}}